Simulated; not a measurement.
{"formula": "CdGaAsS", "space_group": "R3m", "property": "point defect", "of": {"defect": "N on S's site"}, "method": {"name": "r²SCAN supercell at one k-point, searched from several starting structures in PBEsol, corrected for its size, and set against HSE06's band edges", "program": "VASP 6.6.1, with our DFT code for the band edges and the permittivity, and pydefect 0.10.1 for the correction", "known_error": "Twenty-four acceptors' levels were 0.26 eV from measured ones on average, and mostly too deep; formation energies were 0.5 eV off for Schottky and Frenkel pairs, nearly all in halides, and a like calculation of neutral oxygen vacancies was 0.8 eV off."}, "notes": ["Charges from +1 to −1 were calculated, in a supercell of 48 atoms whose images lie 10.8 Å apart. There, at one mean-value k-point, away from Γ, VASP relaxed ten defect structures with PBEsol, and then, with r²SCAN, the best at each charge that the defect held. A relaxation stops, often at its first step in the second functional, once it is predicted to gain under 4 meV more in the first or 8 meV in the second, and that gain is counted. One that runs out of steps may have up to 50 meV left. The size correction (after Kumagai and Oba) uses a static permittivity of 11.3 to 11.7 by axis.", "N₂ is taken as no richer than at 1000 K and 1 bar, and all else is at 0 K.", "Only the nearest neighbours are listed, so longer bonds may be left out."], "caution": "Some of these results are doubtful; see the notes after them.", "values": {"host_band_gap_eV": 1.39, "stable_charges": [0, -1], "transition_levels": [{"charges": "0/-1", "above_valence_band_eV": 0.04, "below_conduction_band_eV": 1.35, "kind": "shallow acceptor"}], "formation_energy_with_fermi_level_at_valence_band_top_eV": {"0": 2.44, "-1": 2.48}, "formation_energy_with_fermi_level_in_mid_gap_eV": 1.78, "growth_for_these_energies": {"favours_the_defect": "most", "chemical_potentials_from_elements_at_0_K_eV": {"N": -1.03, "S": -1.62}, "in_equilibrium_with": ["the phases into which the crystal would decompose, in its place", "elemental Cd", "N₂ gas at 1000 K and 1 bar", "solid CdS from the Materials Project"]}}, "structure": {"cell": {"a": 4.05, "c": 20.212}, "sites": [["Cd", "3a", 0, 0, 0], ["Ga", "3a", 0, 0, 0.4996], ["As", "3a", 0, 0, 0.8709], ["S", "3a", 0, 0, 0.3844]], "relaxed_in": "r²SCAN", "starting_structure": "a calculated one, made by putting other elements into a structure from the Materials Project or the Crystallography Open Database and relaxing it with the learned potential PET-OMat"}, "ground_state": {"method": "r²SCAN", "program": "our DFT code", "energy_above_hull_meV_per_atom": 12, "magnetic_order": "none"}, "notes_on_the_results": {"notes": ["Aligned by the mean electrostatic potential, HSE06's valence-band top lies 0.21 eV below r²SCAN's, and its conduction-band bottom 0.19 eV above r²SCAN's, whose gap is 0.99 eV with the supercell's settings. Unless it is said below, a deep level stays put while those edges move, so its depth changes by that edge's shift.", "The level (0/−1) is shallow: no deeper state of its hole was found by a search that began in PBEsol, and a hydrogen-like model with a calculated band mass of 0.39 free-electron masses binds it by roughly 0.04 eV.", "At a charge of −1, it has 1 Ga at 1.91 Å and 3 Cd at 2.21 Å, where S had 1 Ga at 2.33 Å and 3 Cd at 2.56 Å.", "These energies put the crystal 12 meV per atom above its competing phases of other formulas, which is within the functional's error, so it is taken as level with them, which narrows the chemical potentials' range or fixes them.", "With the Fermi level at the valence-band top, the formation energy is 3.83 eV at a charge of +1. By these runs that charge is never stable, and in a larger cell the defect may not keep it.", "The remaining notes are on the crystal's structure and ground state.", "At its size, the gap in r²SCAN is typically 20 to 40% too narrow, by our tests, and can be under half the real one."]}, "run_times": {"this_property": ["Our DFT code, r²SCAN single point (4 atoms, 108 k-points): 4 s on 4 vCPUs (AMD EPYC 9R45).", "Our DFT code, HSE06 single point with band energies (4 atoms, 196 k-points, bands at 2 k-points): 58 s on 16 vCPUs (Intel Xeon).", "Our DFT code, r²SCAN single point with band energies (4 atoms, 196 k-points, bands at 4 k-points): 4 s on 4 vCPUs (AMD EPYC).", "Our DFT code, r²SCAN DFPT Γ-point phonons, permittivity and Born charges with their ground state (4 atoms, 256 k-points, further k-points of its own for the field's response): 25 s on 16 vCPUs (AMD EPYC).", "pydefect, finite-size charge corrections, 9 runs: 1 to 2 s each on 4 vCPUs, summing to 17 s.", "Its runs, timed or not, include those on the perfect crystal, and any on an element, but not those behind its hull of competing phases."]}}